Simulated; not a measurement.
{"formula": "AuGe13Si17P", "space_group": "P1", "property": "relaxed structure and formation energy", "method": {"name": "r²SCAN", "program": "dft", "known_error": "On alloys and other crystals with few anions or none in our tests, it missed measured formation enthalpies by 0.05 eV per atom and volumes by 1.5% on average. Its competing phases and elements may have used any of our builds. Put on one zero, their energies agreed within 0.13 meV per atom in nine of ten, but about one magnetic run in fifty ended in another state."}, "notes": ["A learned potential took the relaxation's first steps, and DFT finished it. No distortion of lower symmetry was looked for, except any that an order of spins or orbitals brings, so the crystal may be unstable against one.", "The values with spin–orbit coupling rest on a further run, with no atom moved. All the others leave it out.", "The hull is built from a list of measured and predicted phases of these elements, in the same method. Most of those were relaxed by a learned potential and then loosely by DFT, which in a few left the potential's cell as it was.", "In our tests the cohesive energies of 22 transition metals missed by 0.4 eV per atom on average, and a compound carries its elements' errors in proportion.", "The states at the Fermi level are averaged over about 0.1 eV.", "A label such as Ge1 counts that element's sites, in the structure's order.", "Our list of phases has no other structure of this formula, so none was compared."], "values": {"formation_energy_eV_per_atom": 0.034, "energy_above_hull_meV_per_atom": 57, "cohesive_energy_eV_per_atom": 4.23, "band_gap_eV": 0.0, "states_at_fermi_level_per_eV_per_atom": 0.11, "unenhanced_sommerfeld_coefficient_mJ_per_K2_per_mol_of_atoms": 0.25, "density_g_per_cm3": 4.05, "volume_Å3_per_atom": 21.15, "magnetic_order": "none", "formation_energy_with_spin_orbit_eV_per_atom": 0.031, "band_gap_with_spin_orbit_eV": 0.0, "states_at_fermi_level_with_spin_orbit_per_eV_per_atom": 0.1, "dimensions_of_bonding": 3, "is_polar": true, "nearest_neighbours_Å": {"Si–P": 2.3, "Si–Si": 2.32, "Ge–P": 2.35, "Ge–Si": 2.35, "Au–Si": 2.38}, "neighbours": {"Au": "2 Si at 2.38 Å, 1 P at 2.41 Å and 1 Ge at 2.48 Å [AuSi₂PGe tetrahedron, angles 101 to 116°]", "Ge1, Ge2, Ge7 and Ge13": "3 Si at 2.39 to 2.42 Å and 1 Ge at 2.45 to 2.48 Å", "Ge3, Ge9 and Ge12": "2 Si at 2.39 to 2.41 Å and 2 Ge at 2.44 to 2.47 Å", "Ge4 and Ge6": "1 P at 2.35 to 2.38 Å, 1 Si at 2.40 to 2.41 Å and 2 Ge at 2.42 to 2.48 Å", "Ge5": "4 Si (1 at 2.40, 2 at 2.41 and 1 at 2.43 Å) [tetrahedron]", "Ge8 and Ge11": "1 Si at 2.40 to 2.42 Å and 3 Ge at 2.44 to 2.47 Å", "Ge10": "1 Si at 2.35 Å, 2 Ge at 2.42 and 2.45 Å and 1 Au at 2.48 Å", "Si1, Si7, Si12 and Si13": "2 Si at 2.35 to 2.38 Å and 2 Ge at 2.39 to 2.41 Å", "Si2, Si6, Si11, Si14 and Si16": "3 Si at 2.35 to 2.39 Å and 1 Ge at 2.39 to 2.43 Å", "Si3, Si4, Si5 and Si15": "1 Si at 2.35 to 2.36 Å and 3 Ge at 2.35 to 2.41 Å", "Si8": "1 P at 2.30 Å, 2 Si at 2.34 and 2.39 Å and 1 Ge at 2.41 Å", "Si9": "2 Si at 2.32 and 2.35 Å, 1 Au at 2.38 Å and 1 Ge at 2.42 Å", "Si10": "3 Si (1 at 2.34, 1 at 2.37 and 1 at 2.39 Å) and 1 Au at 2.38 Å", "Si17": "4 Si at 2.32 to 2.37 Å [tetrahedron, angles 102 to 112°]", "P": "1 Si at 2.30 Å, 2 Ge at 2.35 and 2.38 Å and 1 Au at 2.41 Å [PSiGe₂Au tetrahedron, angles 107 to 113°]"}, "lowest_mixture_of_other_formulas": [{"formula": "Si", "share_of_atoms": 0.5}, {"formula": "Ge", "share_of_atoms": 0.406}, {"formula": "AuSiP", "space_group": "R3m", "share_of_atoms": 0.094, "formation_energy_eV_per_atom": -0.239, "structure_is_from": "the Materials Project"}], "energy_above_that_mixture_meV_per_atom": 57}, "structure": {"cell": {"a": 6.831, "b": 10.296, "c": 10.346, "alpha": 80.56, "beta": 83.83, "gamma": 70.84}, "sites": [["Au", "1a", 0.0034, 0.0049, -0.005], ["Ge", "1a", 0.3565, 0.8038, 0.344], ["Ge", "1a", 0.3635, 0.6721, 0.7182], ["Ge", "1a", 0.3692, 0.2925, 0.8546], ["Ge", "1a", 0.4917, 0.6893, 0.9284], ["Ge", "1a", 0.4893, 0.1863, 0.4257], ["Ge", "1a", 0.5046, 0.0543, 0.7997], ["Ge", "1a", 0.4922, 0.5622, 0.3017], ["Ge", "1a", 0.862, 0.3551, 0.6631], ["Ge", "1a", 0.8719, 0.6062, 0.9118], ["Ge", "1a", 0.8796, 0.9657, 0.793], ["Ge", "1a", 0.9882, 0.3609, 0.8744], ["Ge", "1a", 0.9936, 0.1164, 0.6134], ["Ge", "1a", 0.9911, 0.5029, 0.487], ["Si", "1a", 0.3542, 0.5514, 0.1014], ["Si", "1a", 0.3545, 0.1755, 0.2206], ["Si", "1a", 0.3652, 0.0419, 0.599], ["Si", "1a", 0.3649, 0.4213, 0.4762], ["Si", "1a", 0.4893, 0.434, 0.6765], ["Si", "1a", 0.4862, 0.3182, 0.0578], ["Si", "1a", 0.4931, 0.8148, 0.5462], ["Si", "1a", 0.4897, 0.9431, 0.1695], ["Si", "1a", 0.8508, 0.2307, 0.0569], ["Si", "1a", 0.8521, 0.87, 0.1596], ["Si", "1a", 0.8608, 0.7379, 0.5298], ["Si", "1a", 0.8637, 0.1113, 0.4085], ["Si", "1a", 0.8665, 0.4896, 0.2841], ["Si", "1a", 0.9814, 0.8818, 0.3591], ["Si", "1a", 0.9908, 0.7431, 0.729], ["Si", "1a", 0.9869, 0.6354, 0.1143], ["Si", "1a", 0.9865, 0.2574, 0.2429], ["P", "1a", 0.3767, 0.9224, 0.975]], "relaxed_in": "r²SCAN", "before_relaxation": {"source": "a calculated one from the Open Quantum Materials Database", "space_group": "P1", "cell": {"a": 6.873, "b": 10.39, "c": 10.403, "alpha": 81.49, "beta": 83.76, "gamma": 71.1}, "sites": [["Au", "1a", 0, 0, 0], ["Ge", "1a", 0.3576, 0.8022, 0.3464], ["Ge", "1a", 0.3608, 0.6748, 0.7204], ["Ge", "1a", 0.366, 0.2966, 0.8542], ["Ge", "1a", 0.489, 0.6893, 0.9324], ["Ge", "1a", 0.4901, 0.1855, 0.4255], ["Ge", "1a", 0.4918, 0.0562, 0.803], ["Ge", "1a", 0.4945, 0.5596, 0.3022], ["Ge", "1a", 0.8598, 0.3602, 0.6609], ["Ge", "1a", 0.8694, 0.6127, 0.9145], ["Ge", "1a", 0.8685, 0.9788, 0.7908], ["Ge", "1a", 0.9845, 0.3701, 0.8722], ["Ge", "1a", 0.9905, 0.1213, 0.6086], ["Ge", "1a", 0.9906, 0.5051, 0.4851], ["Si", "1a", 0.3547, 0.5478, 0.103], ["Si", "1a", 0.3596, 0.1719, 0.2192], ["Si", "1a", 0.3633, 0.0423, 0.5985], ["Si", "1a", 0.3646, 0.4212, 0.4761], ["Si", "1a", 0.4866, 0.4368, 0.6759], ["Si", "1a", 0.4889, 0.3163, 0.0579], ["Si", "1a", 0.4937, 0.8148, 0.5488], ["Si", "1a", 0.4963, 0.9387, 0.1729], ["Si", "1a", 0.8517, 0.2334, 0.046], ["Si", "1a", 0.8586, 0.8599, 0.1655], ["Si", "1a", 0.8604, 0.7396, 0.5346], ["Si", "1a", 0.8652, 0.1091, 0.404], ["Si", "1a", 0.8692, 0.4817, 0.283], ["Si", "1a", 0.9817, 0.8776, 0.3634], ["Si", "1a", 0.9876, 0.7499, 0.7344], ["Si", "1a", 0.9889, 0.6286, 0.12], ["Si", "1a", 0.9912, 0.2496, 0.2374], ["P", "1a", 0.3722, 0.9213, 0.9808]]}}, "notes_on_the_results": {"notes": ["The formation energy is relative to fcc Au, diamond Ge, diamond Si and black P (measured enthalpies usually start from red P or else from white P, which lies higher).", "No moments survive from a start with parallel spins. The first, coarse run had moments, which died in the relaxation.", "It has no gap, as the valence and conduction bands overlap, by at least 0.26 eV.", "With spin–orbit coupling it has no gap, as the valence and conduction bands overlap by at least 0.25 eV. Without it there is none, as they overlap by at least 0.26 eV. The two overlaps come from different k-points, so a change in them needn't all be the coupling's."]}, "run_times": {"relaxation_and_ground_state": ["The learned potential PET-MAD, first guess at the structure, which DFT may not use (32 atoms): 10 s on 4 vCPUs (Intel Xeon).", "r²SCAN single point, 4 runs (32 atoms): from 30 s (18 k-points, spin-polarised) to 73 s (60 k-points, spin-polarised, light settings) on 16 vCPUs, summing to 3.3 min.", "r²SCAN relaxation, 2 runs (32 atoms, 60 k-points, spin-polarised, 9 steps): 3.6 to 6.0 min each on 16 vCPUs.", "r²SCAN single point with band energies, 3 runs (32 atoms, 72 k-points): from 36 s (bands at 37 k-points) to 5.1 min (bands at 224 k-points) on 16 vCPUs, summing to 7.0 min.", "r²SCAN single point with density of states (32 atoms, 40 k-points, 320-point k-mesh for the density of states): 48 s on 16 vCPUs (AMD EPYC).", "r²SCAN+SOC single point with density of states (32 atoms, 40 k-points, 320-point k-mesh for the density of states): 3.6 min on 16 vCPUs (AMD EPYC).", "r²SCAN+SOC single point with band energies (32 atoms, 40 k-points, bands at 15 k-points): 3.0 min on 16 vCPUs (Intel Xeon).", "Together these used 7.3 vCPU-hours."]}}